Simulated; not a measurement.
{"formula": "Ba2YCu3O7", "space_group": "Pmmm", "property": "relaxed structure and ground state", "method": {"name": "PBE+D3", "program": "dft", "in_general": "The crystal is relaxed with density functional theory in a plane-wave PAW code, using PBE+D3, with spin. That is PBE, a GGA functional, with the D3(BJ) correction for dispersion forces. DFT starts from a learned potential's guess (PET-MAD or PET-OMat) where that lies near the starting structure, and from the starting structure too where the guess goes far. A few collinear magnetic orders are tried wherever a moment survives, and the relaxation keeps the starting symmetry unless such an order lowers it. All this is at 0 K, for perfectly ordered crystals, without zero-point energy, spin–orbit coupling or a Hubbard U."}, "structure": {"cell": {"a": 3.804, "b": 3.896, "c": 11.616}, "sites": [["Ba", "2q", 0, 0, 0.3191], ["Y", "1a", 0, 0, 0], ["Cu", "1h", 0.5, 0.5, 0.5], ["Cu", "2t", 0.5, 0.5, 0.1477], ["O", "1d", 0.5, 0, 0.5], ["O", "2r", 0, 0.5, 0.1209], ["O", "2s", 0.5, 0, 0.1227], ["O", "2t", 0.5, 0.5, 0.3388]], "relaxed_in": "PBE+D3", "starting_structure": "a measured one from the Crystallography Open Database", "before_relaxation": {"space_group": "Pmmm", "cell": {"a": 3.814, "b": 3.881, "c": 11.639}, "sites": [["Ba", "2q", 0, 0, 0.3173], ["Y", "1a", 0, 0, 0], ["Cu", "1h", 0.5, 0.5, 0.5], ["Cu", "2t", 0.5, 0.5, 0.1455], ["O", "1d", 0.5, 0, 0.5], ["O", "2r", 0, 0.5, 0.1225], ["O", "2s", 0.5, 0, 0.123], ["O", "2t", 0.5, 0.5, 0.3412]]}}, "values": {"volume_Å3_per_atom": 13.24, "density_g_per_cm3": 6.43, "formation_energy_eV_per_atom": -1.871, "band_gap_eV": 0.0, "magnetic_order": "none"}, "measured": ["Measured at an unlisted temperature: a = 3.814 Å, b = 3.881 Å and c = 11.639 Å (Capponi et al., Europhysics Letters (EPL), 1987; COD 1001455). The relaxed volume is 0.1% smaller. In the measured cell, the relaxed fractional coordinates put every atom within 0.03 Å of its measured place."], "notes_on_the_results": {"notes": ["Relaxed Ba₂YCu₃O₇: space group Pmmm, 13 atoms in the primitive cell, 13.24 Å³ per atom, 6.43 g/cm³", "Neighbours: Ba has 10 O at 2.73 to 3.02 Å. Y has 8 O (4 at 2.38 and 4 at 2.40 Å) [YO₈ cube]. Cu1 has 4 O (2 at 1.87 and 2 at 1.95 Å) [CuO₄ square]. Cu2 has 5 O (2 at 1.93, 2 at 1.97 and 1 at 2.22 Å) [CuO₅ square pyramid]. O1 has 2 Cu at 1.95 Å (180° apart) and 4 Ba at 2.83 Å. O2 and O3 have 2 Cu at 1.93 to 1.97 Å (161 to 163° apart), 2 Y at 2.38 to 2.40 Å and 2 Ba at 2.97 to 3.02 Å. O4 has 2 Cu at 1.87 and 2.22 Å (180° apart) and 4 Ba at 2.73 Å. The shortest Y–Cu distance is 3.22 Å, Ba–Cu 3.37 Å, Cu–Cu 3.43 Å, Ba–Y 3.71 Å, Ba–Ba 3.80 Å and Y–Y 3.80 Å.", "Formation energy: −1.871 eV per atom, from bcc Ba (space group Im-3m), hcp Y (space group P6_3/mmc), fcc Cu (space group Fm-3m) and O₂ molecules.", "Magnetism: no moments. No lower state came from starting with parallel or opposed spins.", "Band gap (PBE+D3): none, so it is a metal. The density of states at the Fermi level, averaged over about 0.1 eV, is 0.28 per eV per atom."]}, "run_times": {"this_calculation": ["PBE+D3 single point, 19 runs: from 7 s (13 atoms, 120 k-points, light settings) to 47 s (26 atoms, 64 k-points, spin-polarised, light settings) on 4 vCPUs, summing to 7.2 min.", "PBE+D3 relaxation (13 atoms, 240 k-points, 6 steps): 10 s on 16 vCPUs (AMD EPYC).", "PBE+D3 single point with band energies (13 atoms, 270 k-points, bands at 219 k-points): 7 s on 16 vCPUs (AMD EPYC).", "s-dftd3, D3 dispersion energies at several volumes (13 atoms): 2 s on 4 vCPUs (AMD EPYC).", "Together these used 34 vCPU-minutes."]}}